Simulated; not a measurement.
{"formula": "Ge4Te3Se", "space_group": "P2/c", "property": "Seebeck coefficient against doping and temperature", "of": {"carriers": "electrons"}, "method": {"name": "Boltzmann equation at a constant relaxation time, on r²SCAN's bands with spin–orbit coupling and without rVV10", "program": "The DFT code and BoltzTraP2 26.3.1", "known_error": "In our tests on 18 doped crystals with gaps under 1 eV in r²SCAN, it missed 76 measured coefficients by 24 μV/K in the median, and nine in ten by under 100."}, "notes": ["BoltzTraP2 interpolated the bands from 795 k-points that symmetry leaves distinct, and misses further points near the edges by about 14 meV.", "The undoped values hang on the gap, and the coefficient above all on the assumption that electrons and holes have the same relaxation time. At 300 K they hold only for a perfect crystal, since a real one's defects can outnumber so few carriers.", "Each mass is that of one parabolic band with as many electrons and the same conductivity or Seebeck coefficient. Those are of the electrons alone, and count the undoped crystal's own among them.", "The values without an axis are for grains of all orientations side by side. In so low a symmetry the axes are the conductivity's principal ones, which are found anew at each doping and temperature.", "While one sign of carrier conducts, the coefficient depends on how the relaxation time changes with energy, and not on its length. The second set of values has scattering in proportion to the density of states, which in doped crystals missed measurements by more, nearly always falling short, and sometimes had the wrong sign.", "Doping only moves the Fermi level in the static crystal's bands, which is crude at 10²¹ per cm³. Phonon drag and polarons are left out, and whether the crystal can be so doped or so heated isn't calculated."], "caution": "Some of these results are doubtful; see the notes after them.", "values": {"seebeck_coefficient_microvolt_per_K": null}, "structure": {"cell": {"a": 7.178, "b": 8.523, "c": 7.197, "beta": 109.95}, "sites": [["Ge", "4g", 0.2473, 0.1483, 0.4917], ["Ge", "4g", 0.2679, 0.3413, 0.0157], ["Te", "2e", 0, 0.3722, 0.25], ["Te", "2e", 0, 0.8774, 0.25], ["Te", "2f", 0.5, 0.6231, 0.25], ["Se", "2f", 0.5, 0.1377, 0.25]], "relaxed_in": "r²SCAN+rVV10", "starting_structure": "a calculated one from the Alexandria database"}, "ground_state": {"method": "r²SCAN+rVV10", "program": "dft", "energy_above_hull_meV_per_atom": 60, "magnetic_order": "none"}, "notes_on_the_results": {"notes": ["The interpolation misses further points near the edges by about 14 meV, which is more than our check allows. So the figures are only a guide, and aren't counted as this crystal's values.", "The undoped crystal's own electrons and holes change the coefficient by 10 μV/K or more up to 10¹⁹ per cm³ at 600 K and up to 10²⁰ at 900 K, and the second set's often at heavier doping and lower temperature too. Those values, of which some even have their sign reversed, hang on the gap, and on giving electrons and holes the same relaxation time. r²SCAN usually makes a gap too narrow.", "The bands have a gap of 0.30 eV, against a gap of 0.32 eV without spin–orbit coupling.", "Within 0.3 eV of their bottom, the conduction bands have minima at Γ (one valley), at a point near k = (0.4, 0.02, −0.48) (2 valleys, 0.03 eV higher), at Γ (one valley, 0.05 eV higher), at a point near k = (0.17, 0, −0.12) (2 valleys, 0.15 eV higher) and further off at other points. Here k is in the reciprocal axes of the conventional cell. Valleys with a barrier of under 15 meV between them count as one.", "The highest power factor is sought among the dopings of 10¹⁷ to 10²¹ per cm³ that give the coefficient the carriers' own sign, and leave the Fermi level within 0.5 eV of the gap. At 600 and 900 K it is still rising at one of those limits. At 300 K its coefficient is under 100 μV/K in size, so the carriers' own conduction of heat would leave a poor thermoelectric.", "The remaining notes are on the crystal's structure and ground state.", "In r²SCAN+rVV10, a gap as narrow as this crystal's is often half the real one, or less."]}, "run_times": {"this_property": ["r²SCAN single point, 2 runs (16 atoms): 7 s (24 k-points) and 43 s (120 k-points) on 4 vCPUs.", "r²SCAN single point with band energies, 3 runs (16 atoms, 60 k-points): from 15 s (bands at 120 k-points) to 60 s (bands at 101 k-points) on 16 vCPUs, summing to 1.9 min.", "r²SCAN single point with band energies (16 atoms, 60 k-points, bands at 55 k-points): 3 s on one H100 GPU.", "r²SCAN single point with band energies (16 atoms, 60 k-points, bands at 25 k-points): 30 s on 4 vCPUs (Intel Xeon 6975P-C).", "r²SCAN+SOC single point with band energies, 7 runs (16 atoms, 48 k-points): from 79 s (bands at 40 k-points) to 2.3 min (bands at 128 k-points) on 16 vCPUs (AMD EPYC), summing to 14 min.", "BoltzTraP2, band interpolation and Boltzmann transport (16 atoms, 16 bands, 795 irreducible k-points): 32 s on 4 vCPUs (AMD EPYC).", "BoltzTraP2, band interpolation and search for valleys (16 atoms, 16 bands, 795 irreducible k-points): 26 s on 4 vCPUs (AMD EPYC).", "Together these used 4.4 vCPU-hours and 3 s of an H100."]}}